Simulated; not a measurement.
{"formula": "Rh2Pt9Ag", "space_group": "P4/mmm", "property": "magnetocrystalline anisotropy and orbital moments", "method": {"name": "r²SCAN with spin–orbit coupling, in the projected form, by second variation, summed by tetrahedra", "program": "dft", "known_error": "On 20 ferromagnetic metals in our tests, given their measured structures and orders, it had the measured easy direction for 16 and the anisotropy constant within a factor of two for 10, but another order can reverse its sign. r²SCAN has no unique form for spins that can tilt. On 60 random magnets with small cells, in the DFT code but with smearing, older PAW data and coarser k-meshes, the spin–orbit part in its multicollinear form, which we trust less, differed from the projected form's by a median of 21%, and had the other sign for 6. In the projected form, second variation came within 10% of self-consistent runs for 56 of the 58 of those that had both."}, "notes": ["In the calculated order, spins are opposed in all of the Rh–Rh pairs at 3.85 Å and in none at 3.93 Å. The real crystal's pattern can be another.", "With so heavy an element, second variation can be a third off a self-consistent result.", "The anisotropy is for 0 K, and includes the dipolar energy. We haven't tested the orbital moments against measurements.", "An element's sites are numbered as they come in the structure.", "The remaining notes are on the crystal's structure and ground state.", "The magnetic orders were compared without spin–orbit coupling, which is strong on Rh, and can change which is lowest.", "r²SCAN can give a metal moments that are too large, or that the real one lacks, and can choose the wrong order."], "values": {"anisotropy_constant_MJ_per_m3": 0.57, "anisotropy_energy_meV_per_magnetic_atom": 0.32, "easy_axis": "c", "direction_is_clear_of_the_k_point_error": true, "orbital_moments_μB": {"spins along c": {"Rh": -0.01, "Pt1": 0.048, "Pt3": 0.036, "Pt4": 0.048}, "spins along a": {"Rh": 0.023, "Pt1": 0.049, "Pt3": 0.027, "Pt4": 0.052}}}, "structure": {"cell": {"a": 3.928, "c": 11.799}, "sites": [["Rh", "2g", 0, 0, 0.3369], ["Pt", "1c", 0.5, 0.5, 0], ["Pt", "2e", 0, 0.5, 0.5], ["Pt", "2h", 0.5, 0.5, 0.3345], ["Pt", "4i", 0, 0.5, 0.1712], ["Ag", "1a", 0, 0, 0]], "relaxed_in": "r²SCAN", "starting_structure": "a calculated one from the Alexandria database"}, "ground_state": {"method": "r²SCAN", "program": "dft", "energy_above_hull_meV_per_atom": 25, "magnetic_order": "antiferromagnetic"}, "notes_on_the_results": {"notes": ["Spin–orbit coupling is added to the collinear state by second variation. In r²SCAN the spin moments within atomic spheres are Rh ±0.78, Pt1 ±0.15, Pt3 ±0.12, Pt4 ±0.21 μB.", "The easy axis is c. Spins at right angles to it, along a, cost 0.323 meV per magnetic atom more, so K = 0.57 MJ/m³, to within about 0.15 from the k-points and how they are summed.", "In meV per magnetic atom, the energy along a less that along c is made of +0.50 from spin–orbit coupling in second variation with smearing, −0.17 from removing the smearing and −0.01 from the dipolar fields between the atoms (without a sample's shape). Half the change in each element's spin–orbit energy is Rh −0.07, Pt +0.98, Ag −0.02. That splits what two elements cause together equally between them, and would add up to the first part if second order were exact. Here the shares add up to +0.89, which is far from it, so they are at best a rough guide to which element causes the anisotropy.", "Orbital moments are means over a site's atoms, projected on orthogonalised (Löwdin) atomic orbitals, in second variation, and positive where parallel to the atom's spin.", "The dipolar part is summed over the spin density of the run without spin–orbit coupling. It leaves out each atom's field on itself, taking an atom to be all the points that lie nearest to it.", "In its projected form, r²SCAN sees the spin density only along the direction that is being tested, so a tilt of the spins away from that direction has no exchange field.", "By the DFT code's own check, second variation's spin–orbit part may be off even in sign, through terms of higher order in the coupling or too coarse a k-mesh.", "The finest k-mesh has 2,646 points. The directions' energies are summed on it by tetrahedra, which have no smearing but converge more slowly with the k-mesh. The density, the spin and orbital moments and the elements' shares have a Gaussian smearing of 0.1 eV. The PAW data and the cutoff, of 627 eV, are the defaults of the DFT code.", "The remaining notes are on the crystal's structure and ground state.", "Spin–orbit coupling takes the ground state's largest spin moment from 0.76 to 0.49 μB."]}, "run_times": {"this_property": ["r²SCAN single point (24 atoms, 98 k-points, spin-polarised): 44 s on 8 vCPUs (Intel Xeon).", "NumPy and SciPy, dipolar sum over the spin density: 14 s on 8 vCPUs (Intel Xeon).", "r²SCAN single point with force-theorem magnetic anisotropy, continued from the converged state, 3 runs (24 atoms, 98 k-points, spin-polarised): from 2.1 min to 15 min (2,646-point k-mesh for the non-self-consistent bands) on 8 vCPUs (Intel Xeon), summing to 24 min.", "Together these used 3.3 vCPU-hours."]}}